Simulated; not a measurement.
{"film": "amorphous In–Sn oxide (In:Sn = 1:1)", "defect": "one added H", "series": "Added H atoms in amorphous In–Sn oxide (In:Sn = 1:1), from site to site", "method": "Plane-wave PAW DFT in our DFT code, at the one k-point (¼, ¼, ¼) and at the film's own fixed lattice. r²SCAN found the structures, with the middle of a smooth cutoff at 330 eV in the searches and then at 540 eV. HSE06, DD-PBE0 and HISS are single points at those structures, at 510 eV. DD-PBE0 has 1/ε∞ = 0.252 of exact exchange, by the film's calculated ε∞, and HISS is a double range-separated hybrid. An even number of electrons was relaxed without spin, and then tested for a lower magnetic state in r²SCAN, but in the hybrids only at saddles with a narrow gap. \"HSE06, relaxed\" is no single point, but has each structure converged again in HSE06. At each charge DFT relaxed starting structures about the site, and for a full shell that stayed there a learned potential proposed more. The lowest form at the site was taken, which needn't be the lowest in the cell. Where hops were searched, it then settled, step by step, into any lower minimum that it reaches with its electrons kept, either over less than 0.2 eV or, if that minimum is no hop away, by a way no higher than its lowest hop. Values are for the settled form unless they say otherwise. H was searched throughout one sphere, of radius 3.5 Å about an O, so its forms lie at different places. At +1 it's a hydroxyl. At −1 it was searched as H⁻ on metal, and separately as a hydroxyl beside two electrons that metals trap within 4.2 Å of the H, and a level takes the lower of those in each method unless it says otherwise. That second search mostly began by drawing two metals together as the O between them made way, or by making room for a lone pair on any Sn, Sb or Ge. It had no learned potential, hops or settling, so how fast its form arises is unknown, and charge 0 wasn't started from it. A formation energy has the Fermi level at the conduction edge, counts O from ½O₂ and H from ½H₂ at rest, and has Kumagai and Oba's correction for a charge's images. A level (q/q′) is the Fermi level at which those charges tie. Levels are counted from the same method's conduction edge in the perfect cell, with its atoms at rest, so a negative one is in the gap and a positive one in the band. That edge is at Γ, from a 2×2×2 mesh. Electrons that spread over more than a quarter of the atoms are the band's, and give no value. Atoms' shares and charges, lengths and harmonic wavenumbers are r²SCAN's. A free energy adds the ideal gas and three modes for each atom that comes or goes, and no other change in the film's vibrations or edges. To see whether the glass itself had relaxed, each full shell's form was undone, with any missing O put back in the best of up to 25 holes. A form one hop away wasn't, and may include such a gain. It's the end of one of the lowest few hops, and others may end lower. A metal counts as bonded to O and to H within 2.65 and 2.45 Å for In and 2.6 and 2.35 Å for Sn. A bond to O is broken or made if it passes that by 0.15 Å on both sides. Coordinates are in Å from the O, the vacant site, the H or the middle of two H.", "film's_making": "The film is modelled by 6 cubic and periodic cells of 154 atoms, with no surface and no hydrogen of their own. They're fully oxidised (In at +3, Sn at +4), so no cation dopes them, and they have no carriers. A learned potential cooled each from a melt, at 30 K/ps from 1,900 to 700 K, at no pressure. Its cations began mixed at random, and cells so small can't show whether they would separate. 1 more of this film's cells was dropped for beginning to crystallise. r²SCAN relaxed the cells to zero pressure, though a cube keeps a shear stress, mostly of 1 to 2 GPa, and aged them: it put a vacancy (neutral, and +2) or a proton at each O, or a hydride beside each metal atom, relaxed, undid that and relaxed again, and kept forms that were over 0.04 eV lower with no O–O or metal–metal bond. A wider search can still find lower ones. A sputtered or ALD film isn't made so, and its structure may differ.", "known_errors": "A random sample of defects was repeated, across some tens of amorphous oxides of In or Sn with various other cations. At the same structures, 34 r²SCAN levels differed in VASP by 0.03 eV, and 70 formation energies by 0.05 (root mean squares; 2 and 4% of the gap). From each method's conduction edge, 136 levels lay on average 0.53 eV higher in r²SCAN than in the RPA with G₀W₀'s edge, and 0.38 higher in HSE06 (20 and 14% of G₀W₀'s gap). DD-PBE0's and HISS's differed from the RPA's by 2 and 4% of it (root mean squares), though their gaps are 19 and 23% wider. None of those was a one-electron level, or that of a hydroxyl's own search. At 16 sites in ten oxides with other cations than In, Ga and Zn, about 50% more starts were added to r²SCAN's search for a hydroxyl at −1. Fourteen kept their energy within 0.05 eV. One came out 0.09 eV higher, and one 0.74 lower, which lowers its level by about a third of r²SCAN's gap. The following tests are of the same methods in amorphous In–Ga–Zn oxides. At 34 sites r²SCAN's search was repeated with twice the effort and another seed. Of their 60 forms, 49 kept their energy within 0.05 eV. Seven came out lower, by up to 0.4 eV (about 30% of r²SCAN's gap), and four higher, by up to 0.75. Forms in five compositions were relaxed again in cells eight times as large, in r²SCAN at the lower cutoff and with no new search. Some bare vacancies then gave their electrons to the band, and fell by 0.4 to 1.5 eV (30% of r²SCAN's gap or more), so the small cell can hold forms that a film wouldn't. They were all three neutral ones whose filled level lay within 0.3 eV of the conduction edge, three of 13 from there to 0.7, and seven of nine at +1 within 0.6, but none of 13 deeper forms. With electrons kept at the defect, 39 levels moved by 0.05 eV (root mean square; 4% of that gap), and 81 formation energies by 0.06, but 20 others, in which more than five atoms move over 0.5 Å, by 0.18 (15%). Those tests were made before the hydroxyl was searched at −1. With about twice the starts its energy stayed within 0.05 eV at 17 of 24 sites, fell at six, by up to 0.3 eV (about 25% of r²SCAN's gap), and rose at one, by 0.4. A site then also starts from the whole cell's other minima, which lowered about one in eight, by a median of 0.3 eV and up to 1.2. Others may be missed by as much. In cells eight times as large, 20 forms with two electrons trapped beside one H were relaxed again too. Five of the nine whose filled level lay over r²SCAN's conduction edge or within 0.3 eV of it gave them to the band, but none of 11 deeper ones. With their electrons kept, their levels moved by 0.05 eV (root mean square; 3% of r²SCAN's gap). With the hydroxyl, 13 r²SCAN levels differed in VASP by 0.02 eV (2% of the gap), and 11 lay on average 0.57 eV over the RPA's, HSE06's 0.36 over, DD-PBE0's 0.04 under and HISS's 0.06 over (19, 12, 1 and 2% of G₀W₀'s gap). The correction for images puts its whole charge at the H, which by a model of two point charges lowers its level by about 0.02 eV.", "lab_check": "Nothing that this method gives for defects in this film has been checked against measurements. Against six measured amorphous oxides with Sn or Mg, HSE06's gaps were on average 31% too narrow, and HISS's and DD-PBE0's 12 and 15% off (root mean squares). What follows is of the same method in oxides of In, Ga and Zn alone. We found no measured thermodynamic level or formation energy of this defect in an amorphous film, so those and their trends with composition are unchecked. r²SCAN and HSE06 make H a shallow donor in crystalline ZnO, In₂O₃ and β-Ga₂O₃, as H or muonium is observed to be, while DD-PBE0 and HISS put its (+1/−1) level 0.3 eV under β-Ga₂O₃'s conduction edge. In dense amorphous InGaZnO₄ each method makes the lowest H⁺ stabler than the lowest H⁻ up to the conduction edge, in all eight cells, and in HSE06 no neutral atom was stable at any of 58 sites, as measured carriers and muons imply. A hydroxyl beside two trapped electrons, which was searched after that check, is stabler than the cell's lowest H⁺ at the edge in one of them in DD-PBE0 and HISS, and in none in r²SCAN or HSE06. With no bar set, H⁻'s filled level there (at the 50 or so sites where it stood out from the valence band) was on average 27% shallower in HSE06 than a measured state that grows with H but may be OH's, and 3 to 6% deeper in HISS and DD-PBE0. Five of hydrogen's harmonic wavenumbers in crystalline ZnO and In₂O₃ were 5.3% from measured ones in r²SCAN (root mean square, with the stretches' anharmonicity taken out), which just misses our bar of 5%. HSE06's gap of amorphous InGaZnO₄ is 21% under measured ones, and DD-PBE0's and HISS's are 8 to 9% over.", "cell": {"atoms": "In28 Sn28 O98", "side_Å": 12.62, "film's_density_g/cm³": 6.7}, "site": "cell 2, site 89, an O that was chosen at random, apart from its cell's others", "cell's_gap_eV": {"r²SCAN": 0.89, "HSE06": 1.88, "DD-PBE0": 2.6, "HISS": 2.84, "HSE06, relaxed": 1.97}, "calculated_static_permittivity_in_the_correction": 15.3, "charges": [{"charge": "+1", "starting_structures": "62, of which 13 went to another place or bonding", "hydrogen_is": "a hydroxyl", "hydrogen": [{"nearest_O_Å": 0.986, "next_O_Å": 1.69, "between_those_O_Å": 2.53, "nearest_O's_metals": "In at 2.17 Å (5 O), In at 2.17 Å (5 O), In at 2.54 Å (6 O)", "Bader_charge_e": 0.6}], "from_the_chosen_site_Å": 2.62, "film's_change": {"furthest_move": "In by 0.27 Å"}, "atoms_within_3.5_Å_xyz": "H 0.00 0.00 0.00; O -0.10 0.50 0.85; O -0.83 -0.26 -1.45; In 1.34 2.01 0.27; In -2.36 0.55 -0.33; In -0.85 -2.28 -0.72; O 1.74 -1.77 -0.64; In -0.10 -0.68 2.67; O 0.46 2.15 -1.67; O -2.59 -1.51 0.40; O -0.01 -2.90 1.12; Sn -0.27 0.79 -3.08; O 3.16 0.80 0.12; O 1.91 -1.25 2.43", "H's_wavenumbers_cm⁻¹": [3290, 1230, 737], "formation_energy_eV": {"r²SCAN": -1.13, "HSE06": -1.07, "DD-PBE0": -0.76, "HISS": -0.73, "HSE06, relaxed": -1.02}, "of_which_the_images'_correction_in_r²SCAN_eV": 0.11, "a_lower_form_one_hop_away": {"hop": "the proton moves to another O", "barrier_in_r²SCAN_eV": 0.63, "formation_energy_eV": {"r²SCAN": -1.55, "HSE06": -1.47, "DD-PBE0": -1.16, "HISS": -1.12, "HSE06, relaxed": -1.42}}}, {"charge": "0", "searched_without": "any start from the hydroxyl beside trapped electrons, which with one electron may be a form too, and the lowest", "starting_structures": "2, of which 1 trapped their charge elsewhere in the film and 1 gave electrons to the conduction band", "no_form": "r²SCAN found none here, and the hybrids weren't tried."}, {"charge": "−1", "searched_as": "H⁻ on metal", "starting_structures": "45, of which 19 gave electrons to the conduction band and 4 went to another place or bonding", "hydrogen_is": "H on metal", "hydrogen": [{"nearest_O_Å": 2.462, "its_metals": "In at 1.86 Å (6 O), In at 1.91 Å (5 O)", "Bader_charge_e": -0.42}], "from_the_chosen_site_Å": 2.15, "film's_change": {"furthest_move": "O by 1.98 Å", "move_over_0.5_Å": "3 O", "bonds_broken": "3 In–O and 1 Sn–O", "bonds_made": "1 In–O and 1 Sn–O"}, "atoms_within_3.5_Å_xyz": "H 0.00 0.00 0.00; In 1.58 0.69 -0.71; In -1.31 0.50 1.30; O 1.52 1.13 1.58; O -0.23 -2.54 -0.15; O -2.54 -0.22 -0.39; O 1.02 -0.78 -2.29; O -1.36 2.41 0.45; O 0.52 2.21 -1.89; O 1.85 -1.71 1.97; O -2.25 -1.48 1.75; Sn -2.21 -0.03 -2.34; O -0.38 -0.01 3.21; Sn -2.31 -2.32 -0.17; O -1.84 -2.01 -2.17", "H's_wavenumbers_cm⁻¹": [1513, 972, 615], "highest_filled_Kohn–Sham_level_with_over_8%_on_H,_where_near_or_over_the_valence_edge_eV": {"r²SCAN": -0.95, "HSE06": -1.77, "DD-PBE0": -2.47, "HISS": -2.6, "HSE06, relaxed": -1.85}, "formation_energy_eV": {"r²SCAN": 1.67, "HSE06": 1.6, "DD-PBE0": 1.28, "HISS": 1.23, "HSE06, relaxed": 1.55}, "of_which_the_images'_correction_in_r²SCAN_eV": 0.08, "to_add_for_a_free_energy_eV": {"for its H, against 0.05 bar of H₂": {"100 °C": 0.31}}}, {"charge": "−1", "searched_as": "a hydroxyl beside two trapped electrons", "starting_structures": "119, of which 91 gave electrons to the conduction band and 6 went to another place or bonding. The structure given was relaxed from a minimum of another search in this cell", "hydrogen_is": "a hydroxyl", "hydrogen": [{"nearest_O_Å": 0.991, "next_O_Å": 1.82, "between_those_O_Å": 2.8, "nearest_O's_metals": "Sn at 2.13 Å (6 O), Sn at 2.26 Å (6 O), In at 2.49 Å (7 O)", "Bader_charge_e": 0.6}], "trapped_electrons": {"of_the_highest_filled_level": "Sn with 4 O has 21% (and gains 0.81 e), In with 5 O has 9% (and gains 0.31 e)", "closest_of_those_metals": "Sn–In at 2.85 Å, against 3.49 in the perfect film"}, "from_the_chosen_site_Å": 1.15, "film's_change": {"furthest_move": "O by 3.18 Å", "move_over_0.5_Å": "5 O and 1 In", "bonds_broken": "3 In–O and 3 Sn–O", "bonds_made": "3 In–O and 3 Sn–O"}, "atoms_within_3.5_Å_xyz": "H 0.00 0.00 0.00; O 0.58 -0.74 -0.30; O -1.27 1.06 0.76; O 2.02 1.62 0.35; Sn 2.65 -0.21 -0.43; O -1.21 -1.99 1.35; Sn 0.83 -2.11 1.48; In 0.07 2.72 0.42; In -2.29 -1.53 -0.49; O 0.72 -0.51 2.75; O -1.34 -1.22 -2.32; In 0.69 -0.95 -2.78; In -1.33 0.12 2.71; O 2.11 0.63 -2.17; O 2.79 -1.62 0.96; Sn -1.75 1.43 -2.53; O -0.56 2.97 -1.61", "H's_wavenumbers_cm⁻¹": [3205, 1043, 980], "trapped_electrons'_Kohn–Sham_level_eV": {"r²SCAN": -0.34, "HSE06": -0.9, "DD-PBE0": -1.58, "HISS": -1.48, "HSE06, relaxed": -1.02}, "formation_energy_eV": {"r²SCAN": 0.7, "HSE06": 0.61, "DD-PBE0": 0.3, "HISS": 0.41, "HSE06, relaxed": 0.57}, "of_which_the_images'_correction_in_r²SCAN_eV": 0.02, "relaxed_at_+1,_in_r²SCAN_at_the_lower_cutoff": {"over_the_form_given_at_+1_eV": 0.99, "film's_furthest_atom_from_its_first_place_Å": 1.86}}], "level_(+1/−1)_from_the_conduction_edge_eV": {"r²SCAN": 0.92, "HSE06": 0.84, "DD-PBE0": 0.53, "HISS": 0.57, "HSE06, relaxed": 0.79}, "that_level_with_each_form_at_−1_eV": {"searched as H⁻ on metal": {"r²SCAN": 1.4, "HSE06": 1.33, "DD-PBE0": 1.02, "HISS": 0.98, "HSE06, relaxed": 1.28}, "searched as a hydroxyl beside two trapped electrons": {"r²SCAN": 0.92, "HSE06": 0.84, "DD-PBE0": 0.53, "HISS": 0.57, "HSE06, relaxed": 0.79}}, "that_level_with_the_lower_forms_one_hop_away_eV": {"r²SCAN": 1.13, "HSE06": 1.04, "DD-PBE0": 0.73, "HISS": 0.77, "HSE06, relaxed": 1.0}, "stable_charge_at_the_conduction_edge,_before_any_hop": {"r²SCAN": "+1", "HSE06": "+1", "DD-PBE0": "+1", "HISS": "+1", "HSE06, relaxed": "+1"}, "those_methods_agree_on_it": true, "notes": ["In the first form at −1, the film doesn't go back once the defect is undone, but in r²SCAN stays 0.29 eV over where it began.", "In the second form at −1, the film doesn't go back once the defect is undone, but in r²SCAN stays 0.85 eV over where it began."], "note_on_the_runs": "A run of rough relaxations has up to four, with the time of all and the steps of the longest.", "run_times": ["rough r²SCAN relaxations of a search, in our DFT code, 66 runs (154 to 155 atoms): 82 to 2,847 s each on 4 vCPUs (AMD EPYC, Intel Xeon).", "relaxations with a learned potential, and not DFT, 2 runs (155 atoms): 6 to 7 s each on one shared H100.", "r²SCAN relaxation and single point, in our DFT code, 6 runs (154 to 155 atoms): 168 to 421 s each on 8 vCPUs (AMD EPYC, AMD EPYC 9755, Intel Xeon).", "single points in HSE06, DD-PBE0, HISS, with the search for lower states, in our DFT code, 4 runs (154 to 155 atoms): 35 to 46 s each on one H100.", "HSE06 relaxation and single point, in our DFT code, 4 runs (154 to 155 atoms): 21 to 23 s each on one H100.", "r²SCAN force constants by finite differences, in our DFT code, 3 runs (155 atoms): 551 to 681 s each on 8 vCPUs (AMD EPYC 9755, Intel Xeon).", "the molecule H₂ in each method, in our DFT code (2 atoms): 55 s on one H200.", "single points in r²SCAN, HSE06, DD-PBE0, HISS, with the search for lower states, in our DFT code (154 atoms): 115 s on one H100.", "single points in HSE06, with the search for lower states, in our DFT code (154 atoms): 40 s on one H100."]}